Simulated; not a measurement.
{"formula": "BaTaRuAs2", "space_group": "I-4m2", "property": "optical response and colour of a metal", "method": {"name": "r²SCAN", "program": "dft", "known_error": "In our tests on 21 metals, its reflectance near 633 nm missed the measured one by 4 percentage points in the median, but by 19 to 28 in copper, TiN and AuAl₂, and in an earlier test by 38 in VN."}, "notes": ["The spectrum is that of independent particles, without local fields or spin–orbit coupling. The free electrons' damping isn't calculated, but taken as 0.1 eV. The transitions between bands are smeared by 0.1 eV, and their lifetimes, which would smooth peaks and dips, are left out.", "A reflectance is a flat surface's at normal incidence, and the colour is that of its mirror reflection in daylight. They and ε are means over polarisations. The film is free-standing and has that mean ε, and the sunlight is AM1.5G. The sphere is far smaller than the wavelength, and a value for a range is a mean over photon energy. The dip is the lowest clear local minimum from 390 to 750 nm, and its place is only rough.", "The lowest plasmon is taken as the first energy at which ε₁ rises through zero with an ε₂ under 2, or under 5 if that zero is sharp. The strongest peak of energy loss can lie far higher. Over 8 eV ε₁ often grazes zero, so the plasmon can be many eV wide, and another zero could have counted. Its energy hasn't been tested against measurement."], "values": {"unscreened_plasma_energy_of_free_electrons_eV": 2.92, "least_unscreened_plasma_energy_over_polarisations_eV": 1.14, "polarisation_of_plasmon_and_onset": "across c", "lowest_plasmon_eV": 12.01, "interband_onset_eV": null, "reflectance_percent": {"450 nm": 41, "550 nm": 39, "633 nm": 35, "650 nm": 35}, "permittivity_at_633_nm": {"ε1": 6.9, "ε2": 9.6}, "dip_in_reflectance": {"wavelength_nm": 650, "reflectance_percent": 35}, "interband_ε2": {"0.5 eV": 22, "0.75 eV": 15, "1 eV": 13, "1.25 eV": 17, "1.5 eV": 16, "2 eV": 9.6, "3 eV": 11, "5 eV": 8.1}, "colour_CIELAB": {"L*": 68, "a*": -1, "b*": -2, "C*": 2}, "sunlight_absorbed_by_an_opaque_piece_percent": 57, "daylight_through_a_10_nm_film_percent": 37, "width_of_hyperbolic_range_eV": 0.0, "absorption_of_a_small_sphere_in_water_um2_per_um3": {"400 to 700 nm": 13, "700 to 1350 nm": 6.7}, "mean_interband_ε2_from_800_to_2500_nm": 16}, "structure": {"cell": {"a": 3.974, "c": 14.176}, "sites": [["Ba", "2a", 0, 0, 0], ["Ta", "2c", 0, 0.5, 0.25], ["Ru", "2d", 0, 0.5, 0.75], ["As", "4e", 0, 0, 0.3648]], "relaxed_in": "r²SCAN", "starting_structure": "a calculated one from the Alexandria database"}, "ground_state": {"method": "r²SCAN", "program": "dft", "energy_above_hull_meV_per_atom": 69, "magnetic_order": "none"}, "notes_on_the_results": {"notes": ["The free electrons' plasma energy is 2.92 eV (3.5 across c and 1.1 along c). The plasmon is given for light polarised across c, where the crystal conducts best. That polarisation's ε₁ first rises through zero at 0.88 eV, but with an ε₂ of 17 that is too damped to count as a plasmon. The lowest zero that is sharp, or has little loss, is the plasmon at 12.01 eV.", "Up to 8 eV, the mean ε₂ of the transitions between bands has local peaks of 18 at 1.3 eV, 13 at 2.7 eV and 11 at 4.7 eV. For light polarised across c, the ε₂ of the transitions between bands is already over 1 at 0.3 eV, the lowest energy that is looked at, so no onset is given. A clear window, in which it stays under 1 just above the plasmon, is looked for only where the plasmon lies under 5 eV.", "Between 0.5 and 5 eV, a small sphere of it in water absorbs with its most prominent peak at 1.69 eV, where its cross-section for each volume is 12 μm² per μm³ and ε is 0.96 + 10i for the polarisation that absorbs most. By 5 eV that cross-section has risen further, to 50. The sphere's plasmon needs ε₁ near −3.5 and a small ε₂.", "From 0.3 eV, the lowest energy that is looked at, to 0.88 eV, ε₁ is negative for one polarisation and positive for another, and that is the widest of several such stretches. But to count as hyperbolic it has to be larger in size than ε₂ in both, and no such range is 0.05 eV wide. Within that stretch it comes nearest at 0.31 eV, where ε is −83 + 73i across c and 14 + 17i along c."]}, "run_times": {"this_property": ["r²SCAN single point with independent-particle optics (5 atoms, 512 k-points, 83 bands, k·p interpolation between the k-points): 64 s on 4 vCPUs (AMD EPYC)."]}}